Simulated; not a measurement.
{"formula": "Ba2BiSb", "space_group": "Amm2", "property": "plasma frequency and Fermi velocity", "method": {"name": "r²SCAN+rVV10", "program": "The DFT code and BoltzTraP2 26.3.1", "known_error": "In our tests on 28 metals, its plasma frequencies missed the measured ones by 13% in the median and were mostly too high, most of all in the magnets Fe and FeSn, at 1.7 and 2.6 times the measured."}, "notes": ["BoltzTraP2 interpolated the bands from 307 irreducible k-points. The sums over the Fermi surface are at 300 K, without spin–orbit coupling. The plasma frequency is Drude's, unscreened. All electrons are taken to have one mean free path λ, which isn't calculated. Correlations that make electrons heavier are left out."], "caution": "Some of these results are doubtful; see the notes after them.", "values": {"plasma_frequency_eV": 1.43, "rms_fermi_velocity_1e5_m_per_s": 3.56, "resistivity_times_mean_free_path_1e-16_ohm_m2": 92.9, "lowest_plasma_frequency_eV": 0.77, "highest_plasma_frequency_eV": 2.2, "resistivity_times_mean_free_path_along_best_axis_1e-16_ohm_m2": 42.9, "resistivity_times_mean_free_path_along_worst_axis_1e-16_ohm_m2": 234}, "structure": {"cell": {"a": 7.31, "b": 4.83, "c": 18.382}, "sites": [["Ba", "2a", 0, 0, 0], ["Ba", "2a", 0, 0, 0.2465], ["Ba", "2b", 0.5, 0, 0.0443], ["Ba", "2b", 0.5, 0, 0.7908], ["Bi", "4c", 0.2884, 0, 0.4047], ["Sb", "4c", 0.199, 0, 0.6352]], "relaxed_in": "r²SCAN+rVV10", "starting_structure": "a calculated one from the Alexandria database"}, "ground_state": {"method": "r²SCAN+rVV10", "program": "dft", "energy_above_hull_meV_per_atom": 73, "magnetic_order": "none"}, "notes_on_the_results": {"notes": ["The plasma frequency is 2.20 eV along a, 0.82 along c and 0.77 along b, with a root mean square of 1.43. On their own k-mesh, these sums have 0.25 states per eV and atom at the Fermi level.", "The resistivity times λ is 42.9 × 10⁻¹⁶ Ω m² along a, 212 along c and 234 along b, with a harmonic mean of 92.9.", "In this method it has few carriers, whose number rests on a slight overlap of the bands, so these figures are only rough.", "The remaining notes are on the crystal's structure and ground state.", "Spin–orbit coupling takes the ground state's density of states at the Fermi level from 0.25 to 0.31 per eV per atom."]}, "run_times": {"this_property": ["r²SCAN+rVV10 single point with band energies, 5 runs (8 atoms, 162 k-points): from 14 s (bands at 51 k-points) to 35 s (bands at 320 k-points) on 16 vCPUs (AMD EPYC), summing to 2.0 min.", "BoltzTraP2, band interpolation and Boltzmann transport, 3 runs (8 atoms, 4 bands): from 3 s (51 irreducible k-points) to 3 s (307 irreducible k-points) on 4 vCPUs (AMD EPYC), summing to 9 s.", "Together these used 32 vCPU-minutes."]}}